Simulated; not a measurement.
{"formula": "LuPtSn", "space_group": "P-62m", "property": "relaxed structure and formation energy", "method": {"name": "r²SCAN", "program": "our DFT code", "known_error": "On alloys and other crystals with few anions or none in our tests, it missed measured formation enthalpies by 0.05 eV per atom and volumes by 1.5% on average. Its competing phases and elements may have used one too. Put on one zero, their energies agreed within 0.13 meV per atom in nine of ten, but about one magnetic run in fifty ended in another state."}, "notes": ["A learned potential took the relaxation's first steps, and DFT finished it. No distortion of lower symmetry was looked for, except any that an order of spins or orbitals brings, so the crystal may be unstable against one.", "The values with spin–orbit coupling rest on a further run, with no atom moved. All the others leave it out. In our tests on six compounds, our DFT code and VASP differed by 0.01 eV per atom on average in the coupling's effect on the formation energy.", "The hull is built from a list of measured and predicted phases of these elements, in the same method. Most of those were relaxed by a learned potential and then loosely by DFT, which in a few left the potential's cell as it was.", "In our tests the cohesive energies of 22 transition metals missed by 0.4 eV per atom on average, and a compound carries its elements' errors in proportion.", "The states at the Fermi level are averaged over about 0.1 eV.", "A label such as Pt1 counts that element's sites, in the structure's order.", "The formation energy is relative to hcp Lu (ferromagnetic in r²SCAN, unlike the real metal; the moments lower it by about 25 meV per atom), fcc Pt and grey Sn.", "r²SCAN puts grey tin, the reference for Sn, about 0.1 eV per atom too far below white tin, the metal (against the real difference in Mehl et al., arXiv:2010.07168). So a metal's formation energy can be about 0.1 eV too high for each Sn atom, as our fit to measured intermetallics also finds, with a wide scatter. That changes its energy above the hull only where elemental Sn is a competing phase."], "caution": "Some of these results are doubtful; see the notes after them.", "values": {"formation_energy_eV_per_atom": -1.129, "energy_above_hull_meV_per_atom": 0, "cohesive_energy_eV_per_atom": 5.55, "band_gap_eV": 0.0, "states_at_fermi_level_per_eV_per_atom": 0.29, "unenhanced_sommerfeld_coefficient_mJ_per_K2_per_mol_of_atoms": 0.68, "density_g_per_cm3": 13.01, "volume_Å3_per_atom": 20.8, "magnetic_order": "none", "formation_energy_with_spin_orbit_eV_per_atom": -1.117, "band_gap_with_spin_orbit_eV": 0.0, "states_at_fermi_level_with_spin_orbit_per_eV_per_atom": 0.28, "dimensions_of_bonding": 3, "is_polar": false, "nearest_neighbours_Å": {"Pt–Sn": 2.76, "Lu–Pt": 2.98}, "neighbours": {"Lu": "5 Pt (1 at 2.98 and 4 at 2.99 Å) and 6 Sn (2 at 3.17 and 4 at 3.28 Å)", "Pt1": "6 Sn at 2.76 Å and 3 Lu at 2.98 Å", "Pt2": "3 Sn at 2.77 Å and 6 Lu at 2.99 Å", "Sn": "4 Pt (2 at 2.76 and 2 at 2.77 Å), 6 Lu (2 at 3.17 and 4 at 3.28 Å) and 2 Sn at 3.36 Å"}, "shortest_distances_of_other_pairs_Å": {"Lu–Lu": 3.91, "Pt–Pt": 3.94}, "lowest_mixture_of_other_formulas": [{"formula": "Lu2Pt2Sn", "space_group": "P4/mbm", "share_of_atoms": 0.833, "formation_energy_eV_per_atom": -1.191, "structure_is_from": "OQMD"}, {"formula": "Sn", "share_of_atoms": 0.167}], "energy_above_that_mixture_meV_per_atom": -137}, "structure": {"cell": {"a": 7.409, "c": 3.938}, "sites": [["Lu", "3f", 0.4028, 0, 0], ["Pt", "1a", 0, 0, 0], ["Pt", "2d", "1/3", "2/3", 0.5], ["Sn", "3g", 0.7383, 0, 0.5]], "relaxed_in": "r²SCAN", "before_relaxation": {"source": "a calculated one from the Materials Project", "space_group": "P-62m", "cell": {"a": 7.396, "c": 3.941}, "sites": [["Lu", "3f", 0.4038, 0, 0], ["Pt", "1a", 0, 0, 0], ["Pt", "2d", "1/3", "2/3", 0.5], ["Sn", "3g", 0.7384, 0, 0.5]]}}, "notes_on_the_results": {"notes": ["Learned potentials relaxed some other structures of this formula and put them higher, and DFT didn't calculate them, so one may still be lower. The nearest is in space group Pnma, and is estimated to lie about 40 meV per atom higher.", "The relaxed crystal is itself among the listed phases, one from the Materials Project, and the Materials Project or the COD lists a sample in its space group.", "No lower state came from starting with parallel spins."]}, "run_times": {"relaxation_and_ground_state": ["Our DFT code, r²SCAN single point, 5 runs (9 atoms): from 11 s (225 k-points, light settings) to 25 s (637 k-points) on 4 vCPUs (AMD EPYC), summing to 93 s.", "Our DFT code, r²SCAN relaxation (9 atoms, 250 k-points, 4 steps): 25 s on 4 vCPUs (AMD EPYC).", "Our DFT code, r²SCAN single point with band energies (9 atoms, 270 k-points, bands at 128 k-points): 15 s on 16 vCPUs (AMD EPYC).", "Our DFT code, r²SCAN single point with density of states (9 atoms, 128 k-points, 1,024-point k-mesh for the density of states): 23 s on 4 vCPUs (AMD EPYC).", "Our DFT code, r²SCAN+SOC single point with density of states (9 atoms, 128 k-points, 1,024-point k-mesh for the density of states): 35 s on 16 vCPUs (AMD EPYC).", "Together these used 23 vCPU-minutes."]}}